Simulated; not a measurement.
{"formula": "SrWON2", "space_group": "Pca2_1", "property": "refractive index and optical absorption", "method": {"name": "r²SCAN by independent particles, moved to HSE06's gap, without excitons, local fields, phonons or spin–orbit coupling", "program": "dft", "known_error": "In our tests on 54 crystals with direct gaps over 1.2 eV, it missed the refractive index measured below the gap by 3% on average, while Abbe numbers were about a quarter too high, and absorption near the edge was often only half the measured."}, "notes": ["If p, d or f levels of W form a band edge, spin–orbit coupling mixes them, which can brighten a weak or forbidden transition, though not one that parity forbids, and can shrink the spread between polarisations.", "The onsets share the error of HSE06's gap. In our tests on 150 semiconductors to which it gave 1 to 4 eV, HSE06 missed the measured gap by 0.3 eV on average, and was up to about 1 eV too narrow in ionic ones.", "The remaining notes are on the crystal's structure and ground state.", "The gap in r²SCAN is typically 20 to 30% too narrow, by our tests."], "caution": "Some of these results are doubtful; see the notes after them.", "values": {"refractive_index_at_long_wavelengths": 2.72, "electronic_permittivity": 7.42, "refractive_index_at_589_nm": 3.08, "refractive_index_at_589_nm_by_polarisation": {"along a": 3.46, "along b": 2.92, "along c": 2.82}, "birefringence_at_long_wavelengths": 0.178, "birefringence_at_589_nm": 0.636, "abbe_number": null, "onset_of_direct_absorption_at_1_per_μm_eV": 2.3, "onset_above_band_gap_eV": 0.3, "onset_of_direct_absorption_at_10_per_μm_eV": 2.42, "direct_absorption_at_589_nm_per_μm": 0.32, "efficiency_of_an_ideal_solar_cell_0.5_μm_thick_by_direct_absorption_percent": 16.3}, "structure": {"cell": {"a": 5.558, "b": 5.577, "c": 8.393}, "sites": [["Sr", "4a", 0.2424, 0.2456, 0], ["W", "4a", 0.2363, 0.7381, 0.2396], ["O", "4a", 0.0441, 0.032, 0.2762], ["N", "4a", 0.0088, 0.4811, 0.7685], ["N", "4a", 0.2477, 0.7599, 0.0267]], "relaxed_in": "r²SCAN", "starting_structure": "a calculated one from the Open Quantum Materials Database"}, "ground_state": {"method": "r²SCAN", "program": "dft", "energy_above_hull_meV_per_atom": 6, "magnetic_order": "none"}, "notes_on_the_results": {"notes": ["Every transition is moved up by 0.67 eV, which makes the least direct gap 2.00 eV, as in HSE06. That is also its band gap.", "The transition across r²SCAN's least direct gap, at Γ, is forbidden or nearly so: its Kane energy 2|p|²/m is under 0.01 eV. The first transition at that point whose mean Kane energy is 1 eV or more lies 0.40 eV higher.", "Some polarisation reaches 1 per μm at 2.13 eV, and at 2.86 eV all of them do, a spread of 0.73 eV. By axis, it is first reached at 2.13 eV along a, 2.40 eV along b and 2.86 eV along c.", "Up to 9 eV, the mean ε₂, smoothed by 0.1 eV, has peaks of 3.5 at 3.1 eV, 7.5 at 4.1 eV and 11 at 5.2 eV.", "Light of 589 nm lies above the direct gap, so the index there is the real part of a complex one, which we haven't tested and which can change fast with the wavelength. The mean index rises by 0.1936 from 656 to 486 nm, for an Abbe number of 10.8, which doesn't count, since the crystal absorbs at or near those wavelengths.", "Sunlight (AM1.5G) offers 14.5 mA/cm² above the band gap of 2.00 eV, of which a film 500 nm thick on a mirror, with no reflection at its front, absorbs 10.5. With only the radiative loss of a perfect absorber with that gap, a film's efficiency would be 16.3%.", "The remaining notes are on the crystal's structure and ground state.", "The crystal lies 6 meV per atom above another structure of this formula, one from OQMD in space group P1."]}, "run_times": {"this_property": ["HSE06 single point with band energies (20 atoms, 64 k-points, bands at 1 k-point): 44 s on 16 vCPUs (AMD EPYC).", "r²SCAN single point with independent-particle optics (20 atoms, 72 k-points, 36-point k-mesh for the optics, 178 bands, k·p interpolation between the k-points): 91 s on 4 vCPUs (AMD EPYC).", "r²SCAN single point with independent-particle optics (20 atoms, 72 k-points, 1 k-point for the optics, 66 empty bands): 33 s on 4 vCPUs (AMD EPYC).", "Together these used 20 vCPU-minutes."]}}